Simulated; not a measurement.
{"formula": "Ba4Cu11Te8S2", "space_group": "Pm", "property": "electric field gradients and quadrupole couplings", "method": {"name": "r²SCAN", "program": "dft", "known_error": "In our tests on 74 crystals, 83 quadrupole couplings of various elements lay typically 10% from the measured ones, and within 25% four times in five, though small ones can be far off."}, "notes": ["The gradients are for atoms at rest. Vzz is the tensor's principal value of largest size. A coupling is the size of eQVzz/h, for the isotope's tabulated quadrupole moment Q (Stone, IAEA, INDC(NDS)-0833, 2021). A site's number counts its element's sites in the structure's order.", "Spin–orbit coupling is left out, which can move the gradients at and beside Te. In our tests it moved some heavy elements' by next to nothing, and Bi's in Bi₂Se₃ by over half."], "caution": "Some of these results are doubtful; see the notes after them.", "values": {"sites": {"Ba1": {"Vzz_1e21_V_per_m2": -2.13, "asymmetry": 0.18, "isotope": "137Ba", "quadrupole_coupling_size_MHz": 12.1, "highest_NQR_line_MHz": 6.11}, "Ba2": {"Vzz_1e21_V_per_m2": -1.52, "asymmetry": 0.55, "isotope": "137Ba", "quadrupole_coupling_size_MHz": 8.66, "highest_NQR_line_MHz": 4.54}, "Ba3": {"Vzz_1e21_V_per_m2": 1.8, "asymmetry": 0.67, "isotope": "137Ba", "quadrupole_coupling_size_MHz": 10.3, "highest_NQR_line_MHz": 5.52}, "Ba4": {"Vzz_1e21_V_per_m2": 1.85, "asymmetry": 0.1, "isotope": "137Ba", "quadrupole_coupling_size_MHz": 10.5, "highest_NQR_line_MHz": 5.27}, "Cu1": {"Vzz_1e21_V_per_m2": -1.87, "asymmetry": 0.85, "Vzz_axis": "along a (towards a neighbouring Te)", "isotope": "63Cu", "quadrupole_coupling_size_MHz": 9.95, "highest_NQR_line_MHz": 5.55}, "Cu2": {"Vzz_1e21_V_per_m2": 1.23, "asymmetry": 0.39, "Vzz_axis": "at 62° to its shortest bond (to Cu)", "isotope": "63Cu", "quadrupole_coupling_size_MHz": 6.54, "highest_NQR_line_MHz": 3.35}, "Cu3": {"Vzz_1e21_V_per_m2": 1.16, "asymmetry": 0.57, "Vzz_axis": "at 64° to its shortest bond (to Cu)", "isotope": "63Cu", "quadrupole_coupling_size_MHz": 6.19, "highest_NQR_line_MHz": 3.26}, "Cu4": {"Vzz_1e21_V_per_m2": -1.2, "asymmetry": 0.77, "Vzz_axis": "at 84° to its shortest bond (to Cu)", "isotope": "63Cu", "quadrupole_coupling_size_MHz": 6.37, "highest_NQR_line_MHz": 3.48}, "Cu5": {"Vzz_1e21_V_per_m2": 2.37, "asymmetry": 0.62, "Vzz_axis": "at 85° to its shortest bond (to Cu)", "isotope": "63Cu", "quadrupole_coupling_size_MHz": 12.6, "highest_NQR_line_MHz": 6.69}, "Cu6": {"Vzz_1e21_V_per_m2": -1.24, "asymmetry": 0.04, "Vzz_axis": "towards a neighbouring S", "isotope": "63Cu", "quadrupole_coupling_size_MHz": 6.61, "highest_NQR_line_MHz": 3.31}, "Cu7": {"Vzz_1e21_V_per_m2": -3.41, "asymmetry": 0.66, "Vzz_axis": "towards a neighbouring S", "isotope": "63Cu", "quadrupole_coupling_size_MHz": 18.1, "highest_NQR_line_MHz": 9.69}, "Cu8": {"Vzz_1e21_V_per_m2": 4.18, "asymmetry": 0.17, "Vzz_axis": "towards a neighbouring Cu", "isotope": "63Cu", "quadrupole_coupling_size_MHz": 22.2, "highest_NQR_line_MHz": 11.2}, "Cu9": {"Vzz_1e21_V_per_m2": 4.06, "asymmetry": 0.17, "Vzz_axis": "towards a neighbouring Cu", "isotope": "63Cu", "quadrupole_coupling_size_MHz": 21.6, "highest_NQR_line_MHz": 10.9}, "Cu10": {"Vzz_1e21_V_per_m2": -1.33, "asymmetry": 0.21, "Vzz_axis": "towards a neighbouring S", "isotope": "63Cu", "quadrupole_coupling_size_MHz": 7.09, "highest_NQR_line_MHz": 3.57}, "Cu11": {"Vzz_1e21_V_per_m2": 1.96, "asymmetry": 0.87, "Vzz_axis": "along c", "isotope": "63Cu", "quadrupole_coupling_size_MHz": 10.4, "highest_NQR_line_MHz": 5.84}, "Te1": {"Vzz_1e21_V_per_m2": 21.3, "asymmetry": 0.48}, "Te2": {"Vzz_1e21_V_per_m2": -12.3, "asymmetry": 0.68}, "Te3": {"Vzz_1e21_V_per_m2": -11.7, "asymmetry": 0.71}, "Te4": {"Vzz_1e21_V_per_m2": -20.7, "asymmetry": 0.22}, "Te5": {"Vzz_1e21_V_per_m2": -21.3, "asymmetry": 0.14}, "Te6": {"Vzz_1e21_V_per_m2": 20.5, "asymmetry": 0.9}, "Te7": {"Vzz_1e21_V_per_m2": 20.9, "asymmetry": 0.99}, "Te8": {"Vzz_1e21_V_per_m2": -24.3, "asymmetry": 0.6}, "S1": {"Vzz_1e21_V_per_m2": 8.48, "asymmetry": 0.16, "isotope": "33S", "quadrupole_coupling_size_MHz": 14.2, "highest_NQR_line_MHz": 7.15}, "S2": {"Vzz_1e21_V_per_m2": 7.49, "asymmetry": 0.07, "isotope": "33S", "quadrupole_coupling_size_MHz": 12.6, "highest_NQR_line_MHz": 6.29}}}, "structure": {"cell": {"a": 9.596, "b": 4.297, "c": 14.352, "beta": 90.01}, "sites": [["Ba", "1a", 0, 0, 0], ["Ba", "1a", 0.0332, 0, 0.3228], ["Ba", "1a", 0.4936, 0, 0.8213], ["Ba", "1a", 0.5348, 0, 0.5072], ["Cu", "1a", 0.1263, 0, 0.7562], ["Cu", "1a", 0.3904, 0, 0.2581], ["Cu", "1a", 0.641, 0, 0.0706], ["Cu", "1a", 0.8906, 0, 0.5741], ["Cu", "1b", 0.025, 0.5, 0.6048], ["Cu", "1b", 0.2709, 0.5, 0.1788], ["Cu", "1b", 0.2651, 0.5, 0.6756], ["Cu", "1b", 0.4985, 0.5, 0.077], ["Cu", "1b", 0.5331, 0.5, 0.2512], ["Cu", "1b", 0.7613, 0.5, 0.1494], ["Cu", "1b", 0.7679, 0.5, 0.6629], ["Te", "1a", 0.1824, 0, 0.5741], ["Te", "1a", 0.3446, 0, 0.0744], ["Te", "1a", 0.6868, 0, 0.2554], ["Te", "1a", 0.848, 0, 0.7537], ["Te", "1b", 0.2037, 0.5, 0.8531], ["Te", "1b", 0.3193, 0.5, 0.3627], ["Te", "1b", 0.712, 0.5, 0.966], ["Te", "1b", 0.8251, 0.5, 0.4728], ["S", "1b", 0.0161, 0.5, 0.1629], ["S", "1b", 0.5136, 0.5, 0.6626]], "relaxed_in": "r²SCAN", "starting_structure": "a calculated one from the Materials Project"}, "ground_state": {"method": "r²SCAN", "program": "dft", "energy_above_hull_meV_per_atom": 0, "magnetic_order": "none"}, "notes_on_the_results": {"notes": ["By Löwdin's projections, Cu7's d orbitals hold 9.81 electrons, and dxy + dx²−y² − (dxz + dyz)/2 − dz² is −0.02, with z along the axis of Vzz; Cu8's d orbitals hold 9.83 electrons, and dxy + dx²−y² − (dxz + dyz)/2 − dz² is −0.04, with z along the axis of Vzz; Cu9's d orbitals hold 9.83 electrons, and dxy + dx²−y² − (dxz + dyz)/2 − dz² is −0.03, with z along the axis of Vzz. These counts move charge from anions to cations, so they compare only between sites with like neighbours, and to about 0.03 electron. A positive imbalance makes Vzz more positive, but uneven p orbitals, which aren't counted, often outweigh it.", "At Ba1, Ba2, Ba3, Ba4, Te1, Te2, Te3, Te4, Te5, Te6, Te7, Te8, S1 and S2, a coarser mesh of k-points may change the gradient by up to a quarter, or by 0.04 × 10²¹ V/m² where it is small.", "Where the asymmetry is near 1, Vzz's sign and axis say little.", "The remaining notes are on the crystal's structure and ground state.", "The ground state's Fermi level lies about 0.5 eV below a gap of about 0.6 eV, with 1 hole between them for every 25 atoms."]}, "run_times": {"this_property": ["r²SCAN single point with electric field gradients, 2 runs (25 atoms): 1.9 min (180 k-points) and 1.9 min (84 k-points) on 16 vCPUs (Intel Xeon).", "r²SCAN single point (25 atoms, 144 k-points): 2.4 min on 16 vCPUs (Intel Xeon).", "Together these used 98 vCPU-minutes."]}}